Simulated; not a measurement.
{"formula": "La2Mg4NiCu", "space_group": "Amm2", "property": "electron–phonon coupling and superconductivity", "method": {"name": "Harmonic phonons and their coupling to the electrons by linear response in r²SCAN, without spin–orbit coupling, and then the isotropic Eliashberg equations, with an assumed μ* of 0.13, the conventional value (arXiv:cond-mat/9604124), which we take at the phonons' root mean square energy", "program": "dft", "known_error": "In our tests on 39 superconductors it gave 0.3 to 5.5 times the measured transition temperature, and typically 1.3 times, on 20 its λ was typically 1.5 times the value inferred from experiment, and a few metals that hardly superconduct, or don't, got transitions of up to 12 K."}, "notes": ["The mesh of phonons stands for a supercell 13 Å wide. The electrons' smearing of 0.4 eV, with which the phonons were calculated, can hide a weak charge-density wave. For the sums over the Fermi surface, the phonons and their coupling were interpolated onto a much denser mesh.", "With an eighth of the points on the mesh for the Fermi surface, λ comes out within 1%. The full mesh's density of states is within 3% of the converged one. The phonons' own mesh wasn't refined. At q = (0, 0.5, 0.5), q = (0.5, 0, 0) and q = (0.5, 0, 1) in the reciprocal axes of the cell that is given, where a distortion would double the primitive cell, the phonons are merely interpolated, so an instability there could be missed.", "A transition temperature of zero means that none was found down to 0.1 K."], "values": {"electron_phonon_coupling_lambda": 0.33, "lambda_by_the_element_that_moves": {"La": 0.16, "Mg": 0.08, "Ni": 0.05, "Cu": 0.04}, "three_lowest_branches_share_of_lambda_percent": 34, "most_strongly_coupled_share_of_the_zone_that_gives_half_of_lambda_percent": 43, "superconducting_temperature_K": 0.0, "superconducting_temperature_at_other_mu_star_K": {"0.10": 0.13, "0.16": 0}, "superconducting_temperature_anisotropic_K": 0.0, "sommerfeld_coefficient_with_phonon_enhancement_mJ_per_K2_per_mol_of_formula_units": 12, "states_of_both_spins_at_fermi_level_per_eV_per_atom": 0.48, "plasma_energy_eV": 3.0, "root_mean_square_fermi_speed_1e6_m_per_s": 0.4, "coupling_weighted_logarithmic_mean_phonon_energy_meV": 11, "coupling_weighted_root_mean_square_phonon_energy_meV": 15, "lambda_times_mean_square_phonon_energy_meV2": 76, "phonon_energy_below_which_half_of_lambda_lies_meV": 10, "highest_phonon_energy_meV": 32}, "structure": {"cell": {"a": 8.126, "b": 4.45, "c": 10.114}, "sites": [["La", "2a", 0, 0, 0], ["La", "2b", 0.5, 0, 0.1042], ["Mg", "4c", 0.1909, 0, 0.7071], ["Mg", "4c", 0.3005, 0, 0.3933], ["Ni", "2a", 0, 0, 0.265], ["Cu", "2b", 0.5, 0, 0.8185]], "relaxed_in": "r²SCAN", "starting_structure": "a calculated one from the Open Quantum Materials Database"}, "ground_state": {"method": "r²SCAN", "program": "dft", "energy_above_hull_meV_per_atom": 0, "magnetic_order": "none"}, "run_times": {"this_property": ["r²SCAN single point, 2 runs (8 atoms): 14 s (75 k-points) and 61 s (480 k-points) on 4 vCPUs (Intel Xeon).", "r²SCAN relaxation (8 atoms, 240 k-points, 2 steps): 13 s on 16 vCPUs (Intel Xeon).", "r²SCAN DFPT electron–phonon coupling with its ground state, Boltzmann resistivity and Eliashberg equations (8 atoms, 324 k-points, 12-point q-mesh, 6,144-point fine k- and q-mesh): 60 min on 60 vCPUs (Intel Xeon).", "Together these used 60 vCPU-hours."]}}